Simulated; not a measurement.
{"formula": "Sr4Pt2Ga3", "space_group": "C2/m", "property": "orbital make-up of the electronic states", "method": {"name": "r²SCAN, with Löwdin's projections of the states", "program": "our DFT code", "known_error": "In our tests on 61 crystals, our DFT code and VASP agreed within 0.05 eV on a centre and 1 point on a share nine times in ten, but another choice of orbitals often changes a share by 10 to 60% of itself, and typically moves a centre by 0.1 eV, or by 0.3 for an early metal's d and 0.7 for a metal's p."}, "notes": ["Our DFT code projects the states on free atoms' orbitals, made orthogonal by Löwdin's method, and our own script averages over energy, so counts and shares are approximate.", "A shell's centre is the mean energy of the middle 80% of its filled states, over all its element's atoms, and its marks are the means around their 10% and 90% points. Its count includes its share of the bonds, so a formally empty shell has one too.", "Energies are from the Fermi level, and states are counted down to −12 eV, or −17 for Ga 4s and Ga 4p. A shell may have gaps between its marks, so its centre is a mean and needn't be a level. Weight in a distant band can pull a mark far out, and the centre too.", "Densities of states are of both spins, and are converged to about 5%, except beside narrow peaks and in dips. Those at the Fermi level are averaged over about 0.1 eV, so beside a steep edge they take in its tail.", "The rest of the states lies in shells that aren't named, such as most elements' outer s, or in no orbital, as between the atoms. Most metals' empty p shells aren't projected on, so their neighbours' counts and shares take in part of that weight.", "The empty d shell of Sr is projected on for the shares, and not for the counts.", "The d shell of Sr is wide enough to take in part of the neighbours' states, so its weight at the Fermi level can be too high.", "These states are calculated without spin–orbit coupling, which would split Pt 5d."], "structure": {"cell": {"a": 16.712, "b": 4.099, "c": 7.511, "beta": 108.54}, "sites": [["Sr", "4i", 0.2321, 0, 0.1893], ["Sr", "4i", 0.4236, 0, 0.6185], ["Pt", "4i", 0.4094, 0, 0.0488], ["Ga", "2a", 0, 0, 0], ["Ga", "4i", 0.0991, 0, 0.7511]], "relaxed_in": "r²SCAN", "starting_structure": "a calculated one from the Alexandria database"}, "values": {"filled_shells": {"Pt 5d": {"electrons_per_atom": 9.2, "centre_eV": -3.42, "lower_mark_eV": -4.7, "upper_mark_eV": -2.2}, "Ga 4s": {"electrons_per_atom": 1.5, "centre_eV": -6.15, "lower_mark_eV": -8.6, "upper_mark_eV": -1.8}, "Ga 4p": {"electrons_per_atom": 2.6, "centre_eV": -2.37, "lower_mark_eV": -5.7, "upper_mark_eV": -0.4}}, "states_at_the_fermi_level_per_eV_per_atom": 0.38, "mean_states_per_eV_per_atom_in_ranges_from_the_fermi_level": {"−1.5 to 0 eV": 0.49, "−0.3 to 0 eV": 0.49, "0 to 0.3 eV": 0.44, "0 to 1.5 eV": 0.65}, "shares_at_the_fermi_level_percent": {"Sr 4d": 42, "Ga 4p": 36, "Pt 5d": 9, "Ga 4s": 3, "the rest": 11}, "states_at_the_fermi_level_per_eV_per_atom_of_its_element": {"Sr 4d": 0.36, "Pt 5d": 0.16, "Ga 4s": 0.03, "Ga 4p": 0.41}}, "ground_state": {"method": "r²SCAN", "program": "our DFT code", "energy_above_hull_meV_per_atom": 89, "magnetic_order": "none"}, "notes_on_the_results": {"notes": ["Within 1.5 eV of the Fermi level the density of states, per eV and atom and averaged over about 0.1 eV, is highest (0.81) at +0.70 eV. Within 1.5 eV of the Fermi level it is lowest (0.34) at +0.05 eV."]}, "run_times": {"this_property": ["Our DFT code, r²SCAN single point with density of states, 2 runs (9 atoms, 405 k-points, 2,601-point k-mesh for the density of states): 68 to 70 s each on 16 vCPUs (AMD EPYC).", "Of these, the runs added for the analysis of the shells (methods run: r²SCAN) used 19 vCPU-minutes.", "Of these, the runs added for the analysis of the Fermi level (methods run: r²SCAN) used 18 vCPU-minutes.", "A calculation may also rest on runs that weren't added for it."]}}